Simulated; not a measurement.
{"formula": "Fe2Ni5Al", "space_group": "I4/mmm", "property": "optical response and colour of a metal", "method": {"name": "r²SCAN", "program": "dft", "known_error": "In our tests on 21 metals, its reflectance near 633 nm missed the measured one by 4 percentage points in the median, but by 19 to 28 in copper, TiN and AuAl₂, and in an earlier test by 38 in VN."}, "notes": ["The spectrum is that of independent particles, without local fields or spin–orbit coupling. The free electrons' damping isn't calculated, but taken as 0.1 eV. The transitions between bands are smeared by 0.1 eV, and their lifetimes, which would smooth peaks and dips, are left out.", "A reflectance is a flat surface's at normal incidence, and the colour is that of its mirror reflection in daylight. They and ε are means over polarisations. The film is free-standing and has that mean ε, and the sunlight is AM1.5G. The sphere is far smaller than the wavelength, and a value for a range is a mean over photon energy.", "These are the figures of the magnetic order that is given, and can change much with that order. The plasma energy and colour can be far off if the moments are false.", "The lowest plasmon is taken as the first energy at which ε₁ rises through zero with an ε₂ under 2, or under 5 if that zero is sharp. The strongest peak of energy loss can lie far higher. Over 8 eV ε₁ often grazes zero, so the plasmon can be many eV wide, and another zero could have counted. Its energy hasn't been tested against measurement.", "The remaining notes are on the crystal's structure and ground state.", "r²SCAN puts the magnetic metals Cr, Fe and Co too low in energy beside many of their compounds, so one that has been made can seem unstable, most of all where that element is among its competing phases.", "r²SCAN can give a metal moments that are too large, or that the real one lacks, and can choose the wrong order."], "values": {"unscreened_plasma_energy_of_free_electrons_eV": 5.12, "least_unscreened_plasma_energy_over_polarisations_eV": 4.68, "polarisation_of_plasmon_and_onset": "across c", "lowest_plasmon_eV": 12.8, "interband_onset_eV": null, "reflectance_percent": {"450 nm": 61, "550 nm": 63, "633 nm": 62, "650 nm": 62}, "permittivity_at_633_nm": {"ε1": -6.5, "ε2": 25}, "interband_ε2": {"0.5 eV": 58, "0.75 eV": 43, "1 eV": 41, "1.25 eV": 33, "1.5 eV": 29, "2 eV": 24, "3 eV": 12, "5 eV": 6.1}, "plasmonic_quality_−ε1/ε2_at_633_nm": 0.26, "colour_CIELAB": {"L*": 83, "a*": -1, "b*": 1, "C*": 1}, "sunlight_absorbed_by_an_opaque_piece_percent": 34, "daylight_through_a_10_nm_film_percent": 19, "width_of_hyperbolic_range_eV": 0.0, "absorption_of_a_small_sphere_in_water_um2_per_um3": {"400 to 700 nm": 15, "700 to 1350 nm": 4.3}, "mean_interband_ε2_from_800_to_2500_nm": 39}, "structure": {"cell": {"a": 3.554, "c": 14.037}, "sites": [["Fe", "4e", 0, 0, 0.2516], ["Ni", "2a", 0, 0, 0], ["Ni", "8g", 0, 0.5, 0.1251], ["Al", "2b", 0, 0, 0.5]], "relaxed_in": "r²SCAN", "starting_structure": "a calculated one from the Alexandria database"}, "ground_state": {"method": "r²SCAN", "program": "dft", "energy_above_hull_meV_per_atom": 23, "magnetic_order": "ferromagnetic"}, "notes_on_the_results": {"notes": ["The free electrons' plasma energy is 5.12 eV (5.3 across c and 4.7 along c). The plasmon is given for light polarised across c, where the crystal conducts best. With the transitions between bands, the lowest plasmon lies at 12.80 eV, where that polarisation's ε₁ rises through zero and ε₂, with the free electrons' part, is 1.8.", "Up to 8 eV, the mean ε₂ of the transitions between bands has a local peak of 6.4 at 6.8 eV. For light polarised across c, the ε₂ of the transitions between bands is already over 1 at 0.3 eV, the lowest energy that is looked at, so no onset is given. A clear window, in which it stays under 1 just above the plasmon, is looked for only where the plasmon lies under 5 eV.", "The absorption of a small sphere of it in water has no strong, clear peak between 0.5 and 5 eV, but rises to 78 μm² per μm³ by 5 eV. The sphere's plasmon needs ε₁ near −3.5 and a small ε₂.", "From 6.55 eV to 6.61 eV, ε₁ is negative for one polarisation and positive for another. But to count as hyperbolic it has to be larger in size than ε₂ in both, and no such range is 0.05 eV wide. Within that stretch it comes nearest at 6.60 eV, where ε is −0.32 + 5.8i across c and 0.02 + 6.0i along c."]}, "run_times": {"this_property": ["r²SCAN single point with independent-particle optics (8 atoms, 1,024 k-points, 512-point k-mesh for the optics, 133 bands, k·p interpolation between the k-points, spin-polarised): 4.0 min on 4 vCPUs (AMD EPYC)."]}}